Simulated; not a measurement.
{"series": "added HF, on hydroxylated monoclinic HfO₂(-111), with 2.3 terminal OH and 2.3 bridging OH per nm²", "what_changes": "the coverage", "about": "These values are gathered from the members' own records, and the series may have further members that aren't given here. A pair of members is compared in the methods that have both. The methods disagree on it if two put it in opposite orders, each by more than any stated margin, and it's otherwise too close to tell if one is within that margin. Signs are counted likewise. A percentage is null where the mean size is within the margin. Agreement between methods doesn't show that they're right.", "quantities": [{"quantity": "the mean energy of HF(g) → HF(surface, split or whole), in eV", "methods_and_checks": ["r²SCAN+rVV10, on the lowest structures that a search on learned potentials and DFT's relaxations found. A mean or a change counts from the starting surface. RPBE, rev-vdW-DF2 and HSE06 are single points on the r²SCAN+rVV10 structures and lattice, and of those only rev-vdW-DF2 has dispersion. The cell keeps the untreated lattice, so a modified layer can be strained. Energies have no zero-point, thermal or spin–orbit terms, and none is a barrier. These values haven't been checked against measurements."], "members": [{"member": "0.8 per nm², or 1/3 for each (1×1) cell of the unreconstructed face", "note": "The added atoms lie on the surface, and break none of its back bonds. Still whole: 0 of the 1 HF. Formed, and still on the surface: 1 H₂O (1 bonded to an atom of the surface).", "r²SCAN+rVV10": -2.04, "RPBE": -1.5, "rev-vdW-DF2": -1.82, "HSE06": -1.8}, {"member": "1.5 per nm², or 2/3 for each (1×1) cell of the unreconstructed face", "note": "The added atoms lie on the surface, and break none of its back bonds. Still whole: 0 of the 2 HF. Formed, and still on the surface: 2 H₂O (2 bonded to an atom of the surface).", "r²SCAN+rVV10": -1.92, "RPBE": -1.3, "rev-vdW-DF2": -1.71, "HSE06": -1.67}, {"member": "3.1 per nm², or 4/3 for each (1×1) cell of the unreconstructed face", "note": "The added atoms lie on the surface, and break none of its back bonds. Still whole: 0 of the 4 HF. Formed, and still on the surface: 3 H₂O (3 bonded to an atom of the surface).", "r²SCAN+rVV10": -1.88, "RPBE": -1.19, "rev-vdW-DF2": -1.64, "HSE06": -1.59}, {"member": "4.6 per nm², or 2 for each (1×1) cell of the unreconstructed face", "note": "Back bonds broken in the cell: 3 (3 of them to the starting surface's bridging OH, NHₓ or F). Added atoms that lie beneath a neighbour, other than H on N, O or a halogen: 0. Still whole: 0 of the 6 HF. Formed, and still on the surface: 6 H₂O (6 bonded to an atom of the surface).", "r²SCAN+rVV10": -1.84, "RPBE": -1.22, "rev-vdW-DF2": -1.62, "HSE06": -1.55}, {"member": "6.1 per nm², or 8/3 for each (1×1) cell of the unreconstructed face", "note": "Back bonds broken in the cell: 6 (4 of them to the starting surface's bridging OH, NHₓ or F). Added atoms that lie beneath a neighbour, other than H on N, O or a halogen: 0. Still whole: 0 of the 8 HF. New bonds among the surface's own atoms: 1 Hf–O. Formed, and still on the surface: 7 H₂O (5 bonded to an atom of the surface).", "r²SCAN+rVV10": -1.67, "RPBE": -1.11, "rev-vdW-DF2": -1.47, "HSE06": -1.41}], "agreement": {"margin": 0.03, "all methods": {"on_each_member's_sign": {"agree": 5, "disagree": 0}, "on_each_pair's_order": {"agree": 9, "disagree": 0, "too_close_to_tell": 1}}, "RPBE against r²SCAN+rVV10": {"on_each_member's_sign": {"agree": 5, "disagree": 0}, "on_each_pair's_order": {"agree": 9, "disagree": 0, "too_close_to_tell": 1}, "mean_difference": 0.606, "mean_absolute_difference_as_percent_of_the_mean_size": 32.4, "mean_absolute_difference_in_changes_between_members_as_percent_of_their_mean_size": 43.9}, "rev-vdW-DF2 against r²SCAN+rVV10": {"on_each_member's_sign": {"agree": 5, "disagree": 0}, "on_each_pair's_order": {"agree": 9, "disagree": 0, "too_close_to_tell": 1}, "mean_difference": 0.218, "mean_absolute_difference_as_percent_of_the_mean_size": 11.7, "mean_absolute_difference_in_changes_between_members_as_percent_of_their_mean_size": 11.0}, "HSE06 against r²SCAN+rVV10": {"on_each_member's_sign": {"agree": 5, "disagree": 0}, "on_each_pair's_order": {"agree": 10, "disagree": 0}, "mean_difference": 0.266, "mean_absolute_difference_as_percent_of_the_mean_size": 14.2, "mean_absolute_difference_in_changes_between_members_as_percent_of_their_mean_size": 17.1}}}, {"quantity": "the rise of the vacuum level over the slab's inside, in eV", "methods_and_checks": [{"for": ["0.8 per nm², or 1/3 for each (1×1) cell of the unreconstructed face", "1.5 per nm², or 2/3 for each (1×1) cell of the unreconstructed face", "3.1 per nm², or 4/3 for each (1×1) cell of the unreconstructed face"], "about": "r²SCAN+rVV10, on the lowest structures that a search on learned potentials and DFT's relaxations found. A mean or a change counts from the starting surface. RPBE, rev-vdW-DF2 and HSE06 are single points on the r²SCAN+rVV10 structures and lattice, and of those only rev-vdW-DF2 has dispersion. The cell keeps the untreated lattice, so a modified layer can be strained. Energies have no zero-point, thermal or spin–orbit terms, and none is a barrier. These values haven't been checked against measurements."}, {"for": ["4.6 per nm², or 2 for each (1×1) cell of the unreconstructed face", "6.1 per nm², or 8/3 for each (1×1) cell of the unreconstructed face"], "about": "r²SCAN+rVV10, on the lowest structures that a search on learned potentials and DFT's relaxations found. A mean or a change counts from the starting surface. RPBE, rev-vdW-DF2 and HSE06 are single points on the r²SCAN+rVV10 structures and lattice, and of those only rev-vdW-DF2 has dispersion. The cell keeps the untreated lattice, so a modified layer can be strained. Energies have no zero-point, thermal or spin–orbit terms, and none is a barrier. These values haven't been checked against measurements. A rebuilt layer's shift of levels depends on the structure that its search ended in, which all the methods share. In 76 such layers a second search moved it by a mean 22% (0.24 eV) in r²SCAN+rVV10, and by up to 2 eV, with a change of sign. It moved 78 plain overlayers' shifts by a mean 4%, and seven of those by 0.05 to 0.5 eV."}], "members": [{"member": "0.8 per nm², or 1/3 for each (1×1) cell of the unreconstructed face", "r²SCAN+rVV10": 0.0, "RPBE": 0.0, "rev-vdW-DF2": -0.01, "HSE06": 0.01}, {"member": "1.5 per nm², or 2/3 for each (1×1) cell of the unreconstructed face", "r²SCAN+rVV10": -0.28, "RPBE": -0.27, "rev-vdW-DF2": -0.29, "HSE06": -0.26}, {"member": "3.1 per nm², or 4/3 for each (1×1) cell of the unreconstructed face", "r²SCAN+rVV10": 0.03, "RPBE": 0.03, "rev-vdW-DF2": 0.01, "HSE06": 0.06}, {"member": "4.6 per nm², or 2 for each (1×1) cell of the unreconstructed face", "r²SCAN+rVV10": -0.49, "RPBE": -0.47, "rev-vdW-DF2": -0.49, "HSE06": -0.47}, {"member": "6.1 per nm², or 8/3 for each (1×1) cell of the unreconstructed face", "r²SCAN+rVV10": 0.19, "RPBE": 0.18, "rev-vdW-DF2": 0.16, "HSE06": 0.24}], "agreement": {"margin": 0.03, "all methods": {"on_each_member's_sign": {"agree": 3, "disagree": 0, "too_close_to_tell": 2}, "on_each_pair's_order": {"agree": 9, "disagree": 0, "too_close_to_tell": 1}}, "RPBE against r²SCAN+rVV10": {"on_each_member's_sign": {"agree": 3, "disagree": 0, "too_close_to_tell": 2}, "on_each_pair's_order": {"agree": 9, "disagree": 0, "too_close_to_tell": 1}, "mean_difference": 0.004, "mean_absolute_difference_as_percent_of_the_mean_size": 4.0, "mean_absolute_difference_in_changes_between_members_as_percent_of_their_mean_size": 4.2}, "rev-vdW-DF2 against r²SCAN+rVV10": {"on_each_member's_sign": {"agree": 3, "disagree": 0, "too_close_to_tell": 2}, "on_each_pair's_order": {"agree": 9, "disagree": 0, "too_close_to_tell": 1}, "mean_difference": -0.014, "mean_absolute_difference_as_percent_of_the_mean_size": 7.1, "mean_absolute_difference_in_changes_between_members_as_percent_of_their_mean_size": 4.2}, "HSE06 against r²SCAN+rVV10": {"on_each_member's_sign": {"agree": 3, "disagree": 0, "too_close_to_tell": 2}, "on_each_pair's_order": {"agree": 9, "disagree": 0, "too_close_to_tell": 1}, "mean_difference": 0.026, "mean_absolute_difference_as_percent_of_the_mean_size": 13.1, "mean_absolute_difference_in_changes_between_members_as_percent_of_their_mean_size": 5.4}}}, {"quantity": "the energy to take off H₂O(g), in eV", "methods_and_checks": ["r²SCAN+rVV10. Each value is one local removal from the lowest structure that a search found, with ligands from within 5 Å. What stays behind was only relaxed, so a value is an upper bound, and can jump by several eV between members with the atom that was within reach and how well its hole heals. All the methods share those structures, so their agreement doesn't make such a jump a trend in etching. None has been checked against a measurement. RPBE, rev-vdW-DF2 and HSE06 are single points on the r²SCAN+rVV10 structures and lattice, and of those only rev-vdW-DF2 has dispersion. The cell keeps the untreated lattice, so a modified layer can be strained. Energies have no zero-point, thermal or spin–orbit terms, and none is a barrier."], "members": [{"member": "0.8 per nm², or 1/3 for each (1×1) cell of the unreconstructed face", "note": "Bonds cut: 1 Hf–O. It had 2 of its 2 ligands already.", "r²SCAN+rVV10": 1.49, "RPBE": 0.8, "rev-vdW-DF2": 1.31, "HSE06": 1.18}, {"member": "1.5 per nm², or 2/3 for each (1×1) cell of the unreconstructed face", "note": "Bonds cut: 1 Hf–O. It had 2 of its 2 ligands already.", "r²SCAN+rVV10": 1.33, "RPBE": 0.55, "rev-vdW-DF2": 1.14, "HSE06": 0.98}, {"member": "3.1 per nm², or 4/3 for each (1×1) cell of the unreconstructed face", "note": "Bonds cut: 1 Hf–O. It had 2 of its 2 ligands already.", "r²SCAN+rVV10": 1.19, "RPBE": 0.42, "rev-vdW-DF2": 1.01, "HSE06": 0.84}, {"member": "4.6 per nm², or 2 for each (1×1) cell of the unreconstructed face", "note": "Bonds cut: 1 Hf–O. It had 2 of its 2 ligands already.", "r²SCAN+rVV10": 1.36, "RPBE": 0.64, "rev-vdW-DF2": 1.18, "HSE06": 1.02}, {"member": "6.1 per nm², or 8/3 for each (1×1) cell of the unreconstructed face", "note": "Bonds cut: none. It had 2 of its 2 ligands already.", "r²SCAN+rVV10": 0.76, "RPBE": 0.36, "rev-vdW-DF2": 0.69, "HSE06": 0.56}], "agreement": {"margin": 0.03, "all methods": {"on_each_member's_sign": {"agree": 5, "disagree": 0}, "on_each_pair's_order": {"agree": 9, "disagree": 0, "too_close_to_tell": 1}}, "RPBE against r²SCAN+rVV10": {"on_each_member's_sign": {"agree": 5, "disagree": 0}, "on_each_pair's_order": {"agree": 9, "disagree": 0, "too_close_to_tell": 1}, "mean_difference": -0.672, "mean_absolute_difference_as_percent_of_the_mean_size": 54.8, "mean_absolute_difference_in_changes_between_members_as_percent_of_their_mean_size": 51.5}, "rev-vdW-DF2 against r²SCAN+rVV10": {"on_each_member's_sign": {"agree": 5, "disagree": 0}, "on_each_pair's_order": {"agree": 9, "disagree": 0, "too_close_to_tell": 1}, "mean_difference": -0.16, "mean_absolute_difference_as_percent_of_the_mean_size": 13.1, "mean_absolute_difference_in_changes_between_members_as_percent_of_their_mean_size": 14.7}, "HSE06 against r²SCAN+rVV10": {"on_each_member's_sign": {"agree": 5, "disagree": 0}, "on_each_pair's_order": {"agree": 9, "disagree": 0, "too_close_to_tell": 1}, "mean_difference": -0.31, "mean_absolute_difference_as_percent_of_the_mean_size": 25.3, "mean_absolute_difference_in_changes_between_members_as_percent_of_their_mean_size": 20.9}}}, {"quantity": "the mean energy of HF(g) → HF(surface, split or whole), with the RPA, in eV", "methods_and_checks": ["r²SCAN+rVV10, as for the other mean energy. The RPA is exact exchange and the random-phase approximation's correlation on PBEsol's orbitals, in the DFT code, as single points without spin on the r²SCAN+rVV10 structures, and rSE adds renormalised single excitations. The slabs have one shifted k-point, or 2×2 where that needed a large correction, and 10 Å or more of vacuum, and the response a cutoff of 200 eV, with the DFT code's own corrections for the mesh and that cutoff. A 2×2 mesh moved three such energies by at most 2%, and six with large corrections by 1 to 22% (about 0.02 eV at most). 400 eV moved three on Si(100) by about 1%. These values haven't been checked against measurements."], "members": [{"member": "0.8 per nm², or 1/3 for each (1×1) cell of the unreconstructed face", "note": "rSE may overbind on a metal with an empty d shell: against 13 measured adsorptions on TiO₂ it did so by a mean 29% (0.23 eV), where the plain RPA erred by 8%.", "r²SCAN+rVV10": -2.04, "RPA": -1.85, "RPA+rSE": -1.96}, {"member": "1.5 per nm², or 2/3 for each (1×1) cell of the unreconstructed face", "note": "rSE may overbind on a metal with an empty d shell: against 13 measured adsorptions on TiO₂ it did so by a mean 29% (0.23 eV), where the plain RPA erred by 8%.", "r²SCAN+rVV10": -1.92, "RPA": -1.7, "RPA+rSE": -1.83}, {"member": "3.1 per nm², or 4/3 for each (1×1) cell of the unreconstructed face", "note": "rSE may overbind on a metal with an empty d shell: against 13 measured adsorptions on TiO₂ it did so by a mean 29% (0.23 eV), where the plain RPA erred by 8%.", "r²SCAN+rVV10": -1.88, "RPA": -1.65, "RPA+rSE": -1.81}, {"member": "4.6 per nm², or 2 for each (1×1) cell of the unreconstructed face", "note": "rSE may overbind on a metal with an empty d shell: against 13 measured adsorptions on TiO₂ it did so by a mean 29% (0.23 eV), where the plain RPA erred by 8%.", "r²SCAN+rVV10": -1.84, "RPA": -1.63, "RPA+rSE": -1.8}, {"member": "6.1 per nm², or 8/3 for each (1×1) cell of the unreconstructed face", "note": "rSE may overbind on a metal with an empty d shell: against 13 measured adsorptions on TiO₂ it did so by a mean 29% (0.23 eV), where the plain RPA erred by 8%.", "r²SCAN+rVV10": -1.67, "RPA": -1.46, "RPA+rSE": -1.61}], "agreement": {"margin": 0.03, "all methods": {"on_each_member's_sign": {"agree": 5, "disagree": 0}, "on_each_pair's_order": {"agree": 7, "disagree": 0, "too_close_to_tell": 3}}, "RPA against r²SCAN+rVV10": {"on_each_member's_sign": {"agree": 5, "disagree": 0}, "on_each_pair's_order": {"agree": 9, "disagree": 0, "too_close_to_tell": 1}, "mean_difference": 0.212, "mean_absolute_difference_as_percent_of_the_mean_size": 11.3, "mean_absolute_difference_in_changes_between_members_as_percent_of_their_mean_size": 11.0}, "RPA+rSE against r²SCAN+rVV10": {"on_each_member's_sign": {"agree": 5, "disagree": 0}, "on_each_pair's_order": {"agree": 7, "disagree": 0, "too_close_to_tell": 3}, "mean_difference": 0.068, "mean_absolute_difference_as_percent_of_the_mean_size": 3.6, "mean_absolute_difference_in_changes_between_members_as_percent_of_their_mean_size": 14.6}}}, {"quantity": "the energy to take off HfF₄(g), in eV", "methods_and_checks": ["r²SCAN+rVV10. Each value is one local removal from the lowest structure that a search found, with ligands from within 5 Å. What stays behind was only relaxed, so a value is an upper bound, and can jump by several eV between members with the atom that was within reach and how well its hole heals. All the methods share those structures, so their agreement doesn't make such a jump a trend in etching. None has been checked against a measurement. RPBE, rev-vdW-DF2 and HSE06 are single points on the r²SCAN+rVV10 structures and lattice, and of those only rev-vdW-DF2 has dispersion. The cell keeps the untreated lattice, so a modified layer can be strained. Energies have no zero-point, thermal or spin–orbit terms, and none is a barrier."], "members": [{"member": "3.1 per nm², or 4/3 for each (1×1) cell of the unreconstructed face", "note": "Bonds cut: 7 Hf–O and 4 Hf–F. It had none of its 4 ligands, and took 4 from other atoms.", "r²SCAN+rVV10": 8.03, "RPBE": 4.31, "rev-vdW-DF2": 6.85, "HSE06": 6.73}, {"member": "4.6 per nm², or 2 for each (1×1) cell of the unreconstructed face", "note": "Bonds cut: 5 Hf–F and 6 Hf–O. It had 1 of its 4 ligands, and took 3 from other atoms.", "r²SCAN+rVV10": 8.42, "RPBE": 4.88, "rev-vdW-DF2": 7.31, "HSE06": 6.99}, {"member": "6.1 per nm², or 8/3 for each (1×1) cell of the unreconstructed face", "note": "Bonds cut: 6 Hf–F and 6 Hf–O. It had 1 of its 4 ligands, but by the net change it left 1 of those behind, and took 4 from other atoms.", "r²SCAN+rVV10": 6.66, "RPBE": 3.46, "rev-vdW-DF2": 5.64, "HSE06": 5.44}], "agreement": {"margin": 0.03, "all methods": {"on_each_member's_sign": {"agree": 3, "disagree": 0}, "on_each_pair's_order": {"agree": 3, "disagree": 0}}, "RPBE against r²SCAN+rVV10": {"on_each_member's_sign": {"agree": 3, "disagree": 0}, "on_each_pair's_order": {"agree": 3, "disagree": 0}, "mean_difference": -3.49, "mean_absolute_difference_as_percent_of_the_mean_size": 45.3, "mean_absolute_difference_in_changes_between_members_as_percent_of_their_mean_size": 29.5}, "rev-vdW-DF2 against r²SCAN+rVV10": {"on_each_member's_sign": {"agree": 3, "disagree": 0}, "on_each_pair's_order": {"agree": 3, "disagree": 0}, "mean_difference": -1.1, "mean_absolute_difference_as_percent_of_the_mean_size": 14.3, "mean_absolute_difference_in_changes_between_members_as_percent_of_their_mean_size": 9.1}, "HSE06 against r²SCAN+rVV10": {"on_each_member's_sign": {"agree": 3, "disagree": 0}, "on_each_pair's_order": {"agree": 3, "disagree": 0}, "mean_difference": -1.32, "mean_absolute_difference_as_percent_of_the_mean_size": 17.1, "mean_absolute_difference_in_changes_between_members_as_percent_of_their_mean_size": 11.9}}}]}